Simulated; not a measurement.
{"formula": "Rb2HgSnBr6", "space_group": "R-3", "property": "band gap", "method": {"name": "HSE06, without phonons or spin–orbit coupling, but for the values that name the coupling", "program": "dft", "known_error": "In our tests on 31 oxides and halides of Zn, Cd, Ga, In, Ge, Sn or Sb, HSE06's gap was nearly always narrower than the measured one, by 0.55 eV on average."}, "notes": ["HSE06's band edges were sought on its k-mesh, at points where the ground state's bands lie at or near their edges, and where its own levels pointed to a narrower gap. So a place that symmetry doesn't fix is usually taken from those bands, and is only rough.", "The change that spin–orbit coupling makes to the gap is from HSE06 made self-consistent with it.", "Coordinates of k are in the reciprocal axes of the conventional cell."], "structure": {"cell": {"a": 8.012, "c": 18.754}, "sites": [["Rb", "6c", 0, 0, 0.246], ["Hg", "3a", 0, 0, 0], ["Sn", "3b", 0, 0, 0.5], ["Br", "18f", 0.0069, 0.4335, 0.7494]], "relaxed_in": "r²SCAN+rVV10", "starting_structure": "a calculated one from the Open Quantum Materials Database"}, "values": {"band_gap_eV": 1.05, "gap_type": "indirect", "valence_top_at": "zone-boundary point k = (0, 0.5, 1)", "conduction_bottom_at": "zone-boundary point k = (0.5, 0, 0.5)", "least_direct_gap_eV": 1.84, "least_direct_gap_at": "near k = (0.38, 0.14, 0.82)", "band_gap_with_spin_orbit_eV": 1.03, "least_direct_gap_with_spin_orbit_eV": 1.82}, "ground_state": {"method": "r²SCAN+rVV10", "program": "dft", "energy_above_hull_meV_per_atom": 53, "band_gap_eV": 0.65, "band_gap_with_spin_orbit_eV": 0.63, "magnetic_order": "none"}, "run_times": {"this_property": ["HSE06 single point with band energies, 2 runs (10 atoms): 21 s (16 k-points, bands at 2 k-points) and 42 s (50 k-points, bands at 3 k-points) on 16 vCPUs (Intel Xeon).", "HSE06+SOC single point with band energies (10 atoms, 16 k-points, bands at 2 k-points): 2.3 min on 16 vCPUs (Intel Xeon).", "Together these used 54 vCPU-minutes."]}}